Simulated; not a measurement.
{"property": "capture of carriers at a defect's level", "host": "zinc-blende GaAs", "formula": "GaAs", "space_group": "F-43m", "defect": "a vacancy of As next to an interstitial H", "symbol": "v_As–H_i", "level": "(0/-1)", "series": ["Capture at the levels of v_As–H_i in zinc-blende GaAs", "Capture at the (0/-1) level of v_As in zinc-blende GaAs, alone and with a neighbouring defect", "Capture at the (0/-1) level of H_i in zinc-blende GaAs, alone and with a neighbouring defect"], "method": "Every value is calculated by DFT, and not measured, in our plane-wave PAW DFT code. Each is under its method's name: the screened hybrid HSE06; DD-r²SCAN, which is r²SCAN with a share of 1/ε∞ = 0.086 of unscreened exact exchange; the middle-range hybrid HISS; or plain r²SCAN, whose gap is too narrow. The cell has 216 sites, on r²SCAN's lattice, with one mean-value k-point and smooth cutoffs centred on 480 eV (HSE06 and HISS) and 510 eV (DD-r²SCAN and r²SCAN). The defect's runs and the band edges take large frozen cores for As. Each charge's start came from a search of many sites, shapes and spins in r²SCAN and HSE06, on an earlier build. HSE06 relaxed those starts. To find two states that a downhill path joins, one charge's structure is then given the other charge and relaxed. Each method relaxed both states at those spins, and followed each along the line through the minima, with closed shells kept unpolarised. Lower electronic states were searched for at both minima's structures, and not at the other points. The points take a looser SCF tolerance than the default, which moved a test's energy by under 0.2 meV. Where the carrier leaves its orbital on the defect, the difference of the two curves is extended as a straight line. Levels have Kumagai and Oba's correction (Phys. Rev. B 89, 195205), and count from that method's own band edges. The ions beyond the cell are added, as a second vibration that a point charge displaces, to the relaxation energies, Huang–Rhys factors, light, barriers and cross-sections. Cross-sections follow Alkauskas, Yan and Van de Walle (Phys. Rev. B 90, 075202), on each method's anharmonic curves. All take HSE06's electron–phonon coupling with the bands within 26 meV of the edge, uncorrected for the cell's charge, and a point charge's Sommerfeld factor at HSE06's harmonic mean mass. That analysis is by our own code. There is no spin–orbit coupling, dispersion term, vibrational entropy or narrowing of the gap by vibrations.", "lab_check": {"result": "This kind missed most of the marks that were set before it was compared with measurements. Only its levels passed. The figures are HSE06's, mostly for Si, Ge and GaN, and no gate oxide or silicon nitride was checked.", "levels": "Passed in HSE06 and DD-r²SCAN, and missed in the other two. 55 of 57 were found, and missed by 0.13 eV on average (10% of the gap), and by up to 0.67. DD-r²SCAN's missed by 0.13, HISS's by 0.18 and r²SCAN's by 0.28. Differences within a host missed by 0.14 eV, which is 90% of their mean size, though those over 0.2 eV had the right sign in 93% of pairs. The only three in oxides (Ga₂O₃ and ZnO) were all about 0.4 eV too shallow (34 to 71% of their depth). HSE06's gaps of GaN and AlN are 8% too narrow, and the other hybrids' 5 to 16% too wide. Oxides' gaps may be further off.", "relaxation_energies": "Missed. 20 were too large by 0.17 eV on average (53% of the measured mean), as an offset and not a factor, and the other hybrids' were larger still. In GaN about 0.07 eV of that comes from how the measured ones are defined. Changes within a host were good to 28%, and those over 0.1 eV had the right sign in 96% of pairs. Ten phonon energies were 37% too low, largely as they leave out the ions beyond the cell.", "light": "Missed. All 16 energies were too low, by 0.45 eV on average (17%; DD-r²SCAN's missed by 12% and HISS's by 11%) and by up to 1.3 in ZnO, though changes over 0.2 eV within a host all had the right sign. Ten widths in GaN were within 11% on average, but their order was unreliable.", "cross_sections": "Missed badly. 30 of 44 got a value. The 16 that release under three times their relaxation energy were off by a median factor of 10, and by up to 10⁵. The other 14 were off by a median factor of about 6,000, and by up to 10¹⁰ or more, nearly all too low, as were all 7 at attractive centres.", "barriers": "Missed. The cross-sections' own had a value for only 11, which missed by 0.02 eV on average, or as much as their size. Of the 16 classical barriers on the curves, 8 were under 0.1 eV, and the rest were 0.12 to 2.3 eV. So a high barrier or a small cross-section here doesn't show that the real capture is slow."}, "known_error": "A random sample, of 69 levels of 25 defects, was repeated in HSE06 in a cell about twice as large, at one k-point. In gaps over 2 eV the levels moved by 0.3% of the gap on average, the relaxation energies by 1.5% of their mean and the barriers by 5% of theirs. In narrower gaps those were 1.3%, 7% and 27%, the last mostly in a few cases. Cross-sections typically moved under twofold, but at worst by over 10⁵ (in Ge). By the later, fuller set of those repeats, about one in nine distances between the minima, and one in seven Huang–Rhys factors, moved by 10% or more. Searching 26 crossings in all coordinates changed their barriers by about 20% of their mean, and lowered 5 by over 0.1 eV. In a small cell, VASP's HSE06 repeated 172 sums of the two relaxation energies to 0.3% of their mean in the wider gaps, and to 0.5% in the narrower. In one more it ended in another electronic state, and was 55% higher. A barrier that rests on an extended curve is rough. Searching 61 defects again, with three times the random moves, found a lower state at 7 of their 183 stable charges (4%).", "definitions": "Q is the mass-weighted distance along the straight line from the higher charge's minimum (x = 0) to the lower's (x = 1). A charge's relaxation energy is its energy at the other's structure above its own minimum. Its phonon energy is from the cell's curvature along Q about that minimum, and its Huang–Rhys factor counts the phonons in its relaxation. A barrier on the curves is the least classical energy at which the two states meet, with the carrier at its band's edge. Tunnelling or a crossing off the line can make a real activation energy far lower, and a repulsive centre's field adds to it. Marcus's is (released − λ)²/4λ, for the mean relaxation energy λ, where the two are within twofold. A capture is inverted if it releases more than the final charge's relaxation energy. Light's energies are vertical ones, between the level and that band's edge. They're given where they lie in the gap and both charges keep the carrier on the defect, and don't show that it glows. A width is at half height, for a Gaussian. It takes one vibration along the line for all those in the cell, and so is narrower than they would give wherever soft and stiff ones both take part. A cross-section is for direct capture by many phonons alone, into one final structure, and is the coefficient over √(3kT/m), with the density-of-states mass. It leaves out capture through excited or hydrogen-like states, other vibrations, Auger capture and light, so a real one can be far larger. The carrier is taken to be in its band, though many oxides trap holes by themselves. A host's atom between the sites, with an empty site beside it, has sometimes just swung aside by about 1 Å, with its bonds whole. A small v is a vacancy.", "notes_with_values_in_HSE06_unless_they_name_another_method": ["Some of these results are doubtful; see the notes after them."], "band_gap_eV": {"HSE06": 1.35, "DD-r²SCAN": 1.35, "HISS": 1.72, "r²SCAN": 0.96}, "level_above_valence_band_eV": {"HSE06": 1.2, "DD-r²SCAN": 1.16, "HISS": 1.43, "r²SCAN": 0.94}, "distance_between_the_minima_u½Å": {"HSE06": 5.48, "DD-r²SCAN": 5.19, "HISS": 4.96, "r²SCAN": 5.41}, "longest_move_of_an_atom_Å": {"HSE06": 0.58, "DD-r²SCAN": 0.55, "HISS": 0.54, "r²SCAN": 0.56}, "part_of_each_relaxation_energy_from_ions_beyond_the_cell_eV": 0.01, "states": [{"charge": 0, "net_spin_μB": 0, "structure_in_HSE06": "One H lies between the sites, with 1 Ga at 1.58 Å. A 4-fold site of As is empty, 1.03 Å from the H. Of the host's other atoms, these have drawn together: Ga–Ga from 4.01 to 2.77 Å.", "relaxation_energy_eV": {"HSE06": 0.4, "DD-r²SCAN": 0.4, "HISS": 0.45, "r²SCAN": 0.36}, "phonon_energy_meV": {"HSE06": 11, "DD-r²SCAN": 12, "HISS": 13, "r²SCAN": 11}, "Huang_Rhys_factor": {"HSE06": 34.0, "DD-r²SCAN": 32.0, "HISS": 34.0, "r²SCAN": 31.0}}, {"charge": -1, "net_spin_μB": 1, "structure_in_HSE06": "One H lies between the sites, with 1 Ga at 1.57 Å. A 4-fold site of As is empty, 1.03 Å from the H. Of the host's other atoms, these have drawn together: Ga–Ga from 4.01 to 2.73 Å.", "relaxation_is_a_rough_one_from_an_extended_curve_in": "HSE06, DD-r²SCAN, HISS and r²SCAN", "relaxation_energy_eV": {"HSE06": 0.45, "DD-r²SCAN": 0.45, "HISS": 0.51, "r²SCAN": 0.43}, "phonon_energy_meV": {"HSE06": 12, "DD-r²SCAN": 13, "HISS": 14, "r²SCAN": 12}, "Huang_Rhys_factor": {"HSE06": 36.0, "DD-r²SCAN": 34.0, "HISS": 36.0, "r²SCAN": 37.0}}], "electron_capture": {"reaction": "v_As–H_i(0) + e⁻ → v_As–H_i(-1)", "centre": "neutral", "energy_released_eV": {"HSE06": 0.15, "DD-r²SCAN": 0.19, "HISS": 0.29, "r²SCAN": 0.02}, "barrier_on_the_curves_eV": {"HSE06": 0.06, "DD-r²SCAN": 0.05, "HISS": 0.03, "r²SCAN": 0.1}, "Marcus's_barrier_eV": {"HSE06": 0.05, "DD-r²SCAN": 0.03, "HISS": 0.02, "r²SCAN": 0.09}, "absorbed_light_that_frees_the_carrier_eV": {"HSE06": 0.54, "DD-r²SCAN": 0.58, "HISS": 0.74, "r²SCAN": 0.38}, "direct_multiphonon_cross_section_at_300_K_cm²": {"HSE06": 3.9e-16, "DD-r²SCAN": 7e-16, "HISS": 1.7e-15, "r²SCAN": 5.8e-17}, "its_range_among_the_hybrids_in_decades": 0.6, "in_HSE06": {"coupling_eV_per_u½Å": 0.012, "coupling_taken_at": "v_As–H_i(-1)", "Sommerfeld_factor_at_300_K": 1.0, "coefficient_at_300_K_cm³_per_s": 1.9e-08, "cross_section_cm²": {"150 K": 8.3e-17, "450 K": 5.7e-16}, "its_activation_energy_near_300_K_eV": 0.03}}, "hole_capture": {"reaction": "v_As–H_i(-1) + h⁺ → v_As–H_i(0)", "centre": "attractive", "energy_released_eV": {"HSE06": 1.2, "DD-r²SCAN": 1.16, "HISS": 1.43, "r²SCAN": 0.94}, "barrier_rests_on_an_extended_curve_in": "r²SCAN", "barrier_on_the_curves_eV": {"HSE06": "not found, as the level stops moving", "DD-r²SCAN": "not found, as the level stops moving", "HISS": "not found, as the level stops moving", "r²SCAN": 1.16}, "Marcus's_barrier_eV": {"HSE06": 0.36, "DD-r²SCAN": 0.32, "HISS": 0.47, "r²SCAN": 0.19}, "emitted_light_eV": {"HSE06": 0.81, "DD-r²SCAN": 0.76, "HISS": 0.98, "r²SCAN": 0.58}, "its_width_at_0_K_eV": {"HSE06": 0.13, "DD-r²SCAN": 0.13, "HISS": 0.16, "r²SCAN": 0.12}, "doubts_on_the_cross_section": "An attractive centre often captures much faster through its hydrogen-like states.", "direct_multiphonon_cross_section_at_300_K_cm²": {"r²SCAN": 2.8e-23}, "in_HSE06": {"coupling_eV_per_u½Å": 0.019, "coupling_taken_at": "v_As–H_i(-1)", "Sommerfeld_factor_at_300_K": 4.5}}, "agreement_between_methods": {"the_level_lies": {"in the gap's upper half": "HSE06, DD-r²SCAN, HISS and r²SCAN"}, "the_electron's_capture_is": {"not inverted": "HSE06, DD-r²SCAN, HISS and r²SCAN"}, "the_hole's_capture_is": {"inverted": "HSE06, DD-r²SCAN, HISS and r²SCAN"}, "range_of_λ_among_the_hybrids_as_percent_of_its_mean": 13}, "atoms_in_HSE06": {"orbital_that_takes_the_carrier": "By Löwdin's projections at x = 0.4 and one k-point, which can make like atoms differ, it has 43% on Ga4 (mostly p), and 9% on the half of the atoms that is furthest from the defect.", "bonds_and_near_distances_that_change_most_Å_from_0_to_-1": ["Ga2–Ga4 4.131 → 3.488", "Ga3–Ga4 4.138 → 3.612", "Ga1–Ga4 4.288 → 3.922", "As2–Ga4 2.399 → 2.504", "As1–Ga4 2.400 → 2.484", "As4–Ga4 2.413 → 2.491", "Ga5–As4 2.491 → 2.448", "Ga2–As3 2.496 → 2.536", "Ga2–Ga3 2.766 → 2.728"], "shortest_distances_between_a_vacancy's_neighbours_Å": ["Ga–Ga 2.77 → 2.73 (4.01 in the perfect crystal)", "Ga–Ga 4.13 → 3.49 (4.01 in the perfect crystal)", "Ga–Ga 3.89 → 3.86 (4.01 in the perfect crystal)", "Ga–Ga 4.14 → 3.61 (4.01 in the perfect crystal)", "Ga–Ga 3.91 → 3.91 (4.01 in the perfect crystal)", "Ga–Ga 4.29 → 3.92 (4.01 in the perfect crystal)"], "columns": "atom | place at x = 0, in Å from the defect's middle | move to x = 1, in Å | moments at x = 0 and 1, in μB | Bader charges likewise", "nearest_atoms": ["H1 | -0.43 -0.18 -0.21 | 0.06 -0.08 -0.04 | 0.00 0.02 | -0.43 -0.42", "Ga1 | -1.12 -1.21 -1.19 | 0.02 -0.05 -0.03 | 0.00 0.03 | 0.89 0.87", "Ga2 | 1.92 1.17 -0.73 | -0.07 0.00 0.07 | 0.00 0.04 | 0.60 0.61", "Ga3 | 1.92 -0.78 1.23 | -0.03 0.00 0.01 | 0.00 0.05 | 0.59 0.60", "Ga4 | -1.24 1.81 1.85 | 0.39 -0.27 -0.34 | 0.00 0.35 | 0.77 0.58", "As1 | -2.44 3.02 0.16 | 0.04 -0.04 0.06 | 0.00 0.06 | -0.81 -0.81", "As2 | -2.44 0.13 3.06 | 0.07 0.08 -0.07 | 0.00 0.05 | -0.80 -0.81", "As3 | 3.27 0.15 -2.57 | -0.04 0.01 0.03 | 0.00 0.02 | -0.81 -0.81", "As4 | 0.47 3.01 3.05 | -0.04 0.01 0.00 | 0.00 0.08 | -0.81 -0.81", "Ga5 | -0.99 4.44 4.48 | 0.01 0.00 0.00 | 0.00 0.03 | 0.80 0.81"]}, "curves_in_HSE06": {"columns": "x | Q in u½Å | the cell's energy in eV above its own minimum, of v_As–H_i(0) | of v_As–H_i(-1). Brackets mark a point that the curve leaves out, as one charge's electrons are changing their state there or before it, and a dash one that wasn't obtained.", "points": ["-2.06 | -11.30 | 2.451 | –", "-1.55 | -8.47 | 1.364 | –", "-1.03 | -5.65 | 0.583 | (0.928)", "-0.52 | -2.82 | 0.137 | (0.556)", "0.00 | 0.00 | 0.000 | (0.371)", "0.20 | 1.10 | 0.018 | 0.306", "0.40 | 2.19 | 0.070 | 0.185", "0.60 | 3.29 | 0.150 | 0.084", "0.80 | 4.38 | 0.255 | 0.021", "1.00 | 5.48 | 0.381 | 0.000", "1.51 | 8.28 | 0.779 | 0.134", "2.03 | 11.11 | 1.312 | 0.521", "2.54 | 13.93 | (2.089) | 1.202", "3.06 | 16.75 | – | 2.399"]}, "host_crystal": {"primitive_cell_Å": ["2.8340 -2.8341 0.0000", "-2.8340 0.0000 -2.8340", "2.8340 2.8341 0.0000"], "supercell_matrix": [[3, 6, 3], [3, 0, 3], [3, 0, -3]], "nearest_image_Å": 17, "means_over_directions_in_r²SCAN": {"optical_permittivity": 11.67, "static_permittivity": 13.6, "mean_longitudinal_optical_phonon_meV": 36}, "masses_of_one_band_and_valley_in_HSE06": {"electron": {"density_of_states": 0.061, "harmonic_mean": 0.061}, "hole": {"density_of_states": 0.58, "harmonic_mean": 0.13}}}, "notes_on_the_results": {"notes_with_values_in_HSE06_unless_they_name_another_method": ["This v_As–H_i(0) lies 0.07 eV above the lowest that was found at that charge, though at one k-point that may only reflect how it's turned. The level between the two charges' lowest states is at 1.21 eV from the valence band's edge.", "This v_As–H_i(-1) lies 0.07 eV above the lowest that was found at that charge, though at one k-point that may only reflect how it's turned. The level between the two charges' lowest states is at 1.21 eV from the valence band's edge.", "v_As–H_i(-1) is never the lowest charge (a negative U), by at least 0.07 eV: 0 and -2 are equal at 1.13 eV from the valence band's edge.", "In HSE06, DD-r²SCAN and HISS the level stops moving along the line before it reaches the valence band. An excited state, which an extended curve may follow, or other motions could still take it there, so this doesn't show that holes are captured slowly.", "In r²SCAN the curves leave out one or more points at or between the minima, from where the energy or slope breaks from their trend, so barriers beyond that are less sure.", "In this host bonds that should be equal can come out slightly unequal. "]}, "run_times": ["HSE06 relaxation and search for lower electronic states in our DFT code, 3 runs (216 atoms): 48 to 62 s each on one H100.", "HSE06 in our DFT code: both charges' relaxations, the points of both curves, and the searches for lower electronic states (216 atoms): 440 s on one H100.", "HSE06 relaxation of the perfect supercell, and band edges in the primitive cell, in our DFT code (216 atoms): 14 s on one H200.", "HSE06 electron–phonon couplings with the band edges in our DFT code (216 atoms): 627 s on one H100.", "DD-r²SCAN in our DFT code: both charges' relaxations, the points of both curves, and the searches for lower electronic states (216 atoms): 637 s on one H100.", "DD-r²SCAN relaxation of the perfect supercell, and band edges in the primitive cell, in our DFT code (216 atoms): 17 s on one H100.", "HISS in our DFT code: both charges' relaxations, the points of both curves, and the searches for lower electronic states (216 atoms): 533 s on one H100.", "HISS relaxation of the perfect supercell, and band edges in the primitive cell, in our DFT code (216 atoms): 37 s on one H100.", "r²SCAN in our DFT code: both charges' relaxations, the points of both curves, and the searches for lower electronic states (216 atoms): 3,464 s on 32 vCPUs (AMD EPYC 9755).", "r²SCAN relaxation of the perfect supercell, and band edges in the primitive cell, in our DFT code (216 atoms): 69 s on 32 vCPUs (AMD EPYC 9755)."]}